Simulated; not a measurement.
{"formula": "Ba5Ca4", "space_group": "I4/mmm", "property": "Bader charges", "method": {"name": "r²SCAN, with Bader's analysis of the density", "program": "our DFT code", "known_error": "In our tests on over 100 crystals, our DFT code's and VASP's mean charges of an element differed by 0.01 e in the median, and by about 0.3 e at most, in perchlorates, where our DFT code's match a calculation with all the electrons."}, "notes": ["Sites are numbered by element in the order of the structure's list, and are given only where an element's atoms differ by 0.05 e or more.", "A Bader charge is not an oxidation state: in a salt it's usually smaller, and in an alloy it also counts how the atoms share the space.", "Our own script averages the atoms' charges, and gives any maximum of the density on a bond between two like atoms of a non-metal or metalloid to those atoms.", "Electrons between the atoms, as in an electride, count as an atom's unless the density has a maximum there."], "caution": "The crystal's structure or ground state is in some doubt; see the notes after the results.", "values": {"mean_charges_e": {"Ba": 0.43, "Ca": -0.54}, "charges_of_unlike_sites_e": {"Ba1": 0.67, "Ba2": 0.37}, "mean_basin_volumes_Å3": {"Ba": 51.9, "Ca": 61.5}}, "structure": {"cell": {"a": 14.534, "c": 4.786}, "sites": [["Ba", "2a", 0, 0, 0], ["Ba", "8i", 0.3224, 0, 0], ["Ca", "8h", 0.3255, 0.3255, 0]], "relaxed_in": "r²SCAN", "starting_structure": "a calculated one from the Alexandria database"}, "ground_state": {"method": "r²SCAN", "program": "our DFT code", "energy_above_hull_meV_per_atom": 21, "magnetic_order": "none", "kind_of_order_is_decided_in_this_method": false}, "notes_on_the_results": {"notes": ["The remaining notes are on the crystal's structure and ground state.", "The magnetic order is undecided, since the lowest states are too close to rank with confidence. No moments are counted, by the atomic spheres and the net moment, but the run that gives the ground state's energy is spin-polarised, which the real crystal may not be. Its spin density's absolute value adds up to 0.48 μB per atom. Other results here may be for a state without spin. A rougher run with a net moment of 1 μB held in the primitive cell lay 13.6 meV per atom lower, so a state with moments probably lies lower.", "In its magnetic order, a distortion strains the crystal by up to 1.1% and shifts atoms by up to 0.03 Å, which is averaged out in the structure that is given."]}, "run_times": {"this_property": ["Our DFT code, r²SCAN single point with Bader charges, 2 runs (9 atoms, 180 k-points, spin-polarised): 2.5 to 9.0 min each on 16 vCPUs (AMD EPYC)."]}}